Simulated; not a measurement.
{"formula": "KYP2O6", "space_group": "C2/c", "property": "effective masses", "method": {"name": "r²SCAN without spin–orbit coupling or phonons, as the bare bands' conductivity masses, averaged over each edge's carriers at 300 K", "program": "The DFT code and BoltzTraP2 26.3.1", "known_error": "We have no test on bands as narrow as its holes', whose masses depend strongly on the functional, and whose real carriers often hop as small polarons, while in our tests the electrons' masses of 12 semiconductors were 8% off HSE06's."}, "notes": ["A carrier's mass is the harmonic mean over directions.", "The distance to the next band is the least at one k-point, among the states within 0.1 eV of the edge.", "Coordinates of k are in the reciprocal axes of the conventional cell.", "The remaining notes are on the crystal's structure and ground state.", "The gap in r²SCAN is typically 20 to 30% too narrow, by our tests."], "values": {"electron_mass_mₑ": 1.1, "electron_masses_by_direction_mₑ": {"at 6° from the normal to the ab plane": 0.78, "along b": 1.1, "at 6° from a": 1.8}, "electron_density_of_states_mass_mₑ": 1.2, "effective_density_of_conduction_states_at_300_K_per_cm3": 3.2e+19, "conduction_bottom_at": "Γ", "distance_to_the_next_conduction_band_eV": 0.52, "hole_mass_mₑ": 4.0, "hole_masses_by_direction_mₑ": {"along [10−1]": 1.9, "at 6° from [101]": 6.6, "along b": 12}, "hole_density_of_states_mass_mₑ": 5.8, "effective_density_of_valence_states_at_300_K_per_cm3": 3.5e+20, "valence_top_at": "near k = (0.44, 0.03, −0.41)", "distance_to_the_next_valence_band_eV": 0.07}, "structure": {"cell": {"a": 7.451, "b": 11.131, "c": 8.254, "beta": 93.99}, "sites": [["K", "4e", 0, 0.1024, 0.25], ["Y", "4e", 0, 0.6674, 0.25], ["P", "8f", 0.1267, 0.3766, 0.1872], ["O", "8f", 0.0801, 0.3356, 0.0137], ["O", "8f", 0.1849, 0.5085, 0.2014], ["O", "8f", 0.2345, 0.2074, 0.7264]], "relaxed_in": "r²SCAN", "starting_structure": "a calculated one from the Alexandria database"}, "ground_state": {"method": "r²SCAN", "program": "dft", "energy_above_hull_meV_per_atom": 103, "magnetic_order": "none"}, "run_times": {"this_property": ["r²SCAN single point with band energies, 5 runs (20 atoms, 30 k-points): from 11 s (bands at 55 k-points) to 59 s (bands at 320 k-points) on 16 vCPUs (Intel Xeon), summing to 2.8 min.", "r²SCAN single point with band energies (20 atoms, 30 k-points, bands at 1 k-point): 14 s on 4 vCPUs (Intel Xeon).", "BoltzTraP2, band interpolation and Boltzmann transport (20 atoms, 4 bands, 452 irreducible k-points): 5 s on 4 vCPUs (AMD EPYC).", "Together these used 46 vCPU-minutes."]}}